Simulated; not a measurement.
{"series": "Core levels of the products of the adsorption of HBr on Ru(0001)", "what_changes": "how the surface is ended", "about": "These values are gathered from the members' own records, and the series may have further members that aren't given here. A pair of members is compared in the methods that have both. The methods disagree on it if two put it in opposite orders, each by more than any stated margin, and it's otherwise too close to tell if one is within that margin. Signs are counted likewise. A percentage is null where the mean size is within the margin. Agreement between methods doesn't show that they're right.", "quantities": [{"quantity": "Br 3d5/2 binding energy from the Fermi level, in eV", "methods_and_checks": ["Plane-wave PAW DFT in VASP 6.6.1, as the difference of total energies with and without a core hole, corrected on a surface for the hole's periodic images. Each functional takes the same structure, which r²SCAN+rVV10 in our DFT code relaxed, mostly from a learned potential's proposal. Each element's binding energies are tied to one measured line, so the functionals' agreement on their size shows little, and it's their changes between members that test them. The runs have a frozen core, and on our test molecules r²SCAN's 2p shifts of Al, Si, P and S were on average 6 to 7% larger than all-electron PySCF's, by up to 0.6 eV, and some metals' were off by as large a share or more. A small shift whose initial- and final-state parts nearly cancel can be off by a larger one. A member with unlike atoms of an element gives the sort that its note names. Unless the quantity names an element, that atom can be of another element from one member to the next, as the one that binds comes first. Outside metals each face has its own zero, its vacuum level, so a change of binding energy between faces includes that of their potentials, and spectra wouldn't show it as it stands. Members can differ in their site and coverage, and their own records have the known errors."], "members": [{"member": "bare Ru(0001)", "note": "3d5/2 of Br, bonded to 3 Ru of the surface", "r²SCAN": 69.3, "RPBE": 69.41, "PBEsol": 69.4}, {"member": "Ru(0001), with a quarter layer of O in hcp hollows (2×2)", "note": "3d5/2 of Br, bonded to 3 Ru of the surface", "r²SCAN": 69.1, "RPBE": 69.21, "PBEsol": 69.21}], "agreement": {"margin": 0.1, "all methods": {"on_each_member's_sign": {"agree": 2, "disagree": 0}, "on_each_pair's_order": {"agree": 1, "disagree": 0}}, "RPBE against r²SCAN": {"on_each_member's_sign": {"agree": 2, "disagree": 0}, "on_each_pair's_order": {"agree": 1, "disagree": 0}, "mean_difference": 0.11, "mean_absolute_difference_as_percent_of_the_mean_size": 0.2, "mean_absolute_difference_in_changes_between_members_as_percent_of_their_mean_size": 0.0}, "PBEsol against r²SCAN": {"on_each_member's_sign": {"agree": 2, "disagree": 0}, "on_each_pair's_order": {"agree": 1, "disagree": 0}, "mean_difference": 0.105, "mean_absolute_difference_as_percent_of_the_mean_size": 0.2, "mean_absolute_difference_in_changes_between_members_as_percent_of_their_mean_size": 5.0}}}, {"quantity": "shift from free HBr's Br bonded to H, in eV", "methods_and_checks": ["Plane-wave PAW DFT in VASP 6.6.1, as the difference of total energies with and without a core hole, corrected on a surface for the hole's periodic images. Each functional takes the same structure, which r²SCAN+rVV10 in our DFT code relaxed, mostly from a learned potential's proposal. Each element's binding energies are tied to one measured line, so the functionals' agreement on their size shows little, and it's their changes between members that test them. The runs have a frozen core, and on our test molecules r²SCAN's 2p shifts of Al, Si, P and S were on average 6 to 7% larger than all-electron PySCF's, by up to 0.6 eV, and some metals' were off by as large a share or more. A small shift whose initial- and final-state parts nearly cancel can be off by a larger one. A member with unlike atoms of an element gives the sort that its note names. Unless the quantity names an element, that atom can be of another element from one member to the next, as the one that binds comes first. Outside metals each face has its own zero, its vacuum level, so a change of binding energy between faces includes that of their potentials, and spectra wouldn't show it as it stands. Members can differ in their site and coverage, and their own records have the known errors."], "members": [{"member": "bare Ru(0001)", "note": "3d5/2 of Br, bonded to 3 Ru of the surface; counted from free HBr's Br bonded to H", "r²SCAN": -3.01, "RPBE": -3.09, "PBEsol": -2.78}, {"member": "Ru(0001), with a quarter layer of O in hcp hollows (2×2)", "note": "3d5/2 of Br, bonded to 3 Ru of the surface; counted from free HBr's Br bonded to H", "r²SCAN": -3.05, "RPBE": -3.13, "PBEsol": -2.84}], "agreement": {"margin": 0.1, "all methods": {"on_each_member's_sign": {"agree": 2, "disagree": 0}, "on_each_pair's_order": {"agree": 0, "disagree": 0, "too_close_to_tell": 1}}, "RPBE against r²SCAN": {"on_each_member's_sign": {"agree": 2, "disagree": 0}, "on_each_pair's_order": {"agree": 0, "disagree": 0, "too_close_to_tell": 1}, "mean_difference": -0.08, "mean_absolute_difference_as_percent_of_the_mean_size": 2.6, "mean_absolute_difference_in_changes_between_members_as_percent_of_their_mean_size": null}, "PBEsol against r²SCAN": {"on_each_member's_sign": {"agree": 2, "disagree": 0}, "on_each_pair's_order": {"agree": 0, "disagree": 0, "too_close_to_tell": 1}, "mean_difference": 0.22, "mean_absolute_difference_as_percent_of_the_mean_size": 7.3, "mean_absolute_difference_in_changes_between_members_as_percent_of_their_mean_size": null}}}, {"quantity": "shift from the substrate's own line, of a surface atom that the species has changed, in eV", "methods_and_checks": ["Plane-wave PAW DFT in VASP 6.6.1, as the difference of total energies with and without a core hole, corrected on a surface for the hole's periodic images. Each functional takes the same structure, which r²SCAN+rVV10 in our DFT code relaxed, mostly from a learned potential's proposal. Each element's binding energies are tied to one measured line, so the functionals' agreement on their size shows little, and it's their changes between members that test them. The runs have a frozen core, and on our test molecules r²SCAN's 2p shifts of Al, Si, P and S were on average 6 to 7% larger than all-electron PySCF's, by up to 0.6 eV, and some metals' were off by as large a share or more. A small shift whose initial- and final-state parts nearly cancel can be off by a larger one. A member with unlike atoms of an element gives the sort that its note names. Unless the quantity names an element, that atom can be of another element from one member to the next, as the one that binds comes first. Outside metals each face has its own zero, its vacuum level, so a change of binding energy between faces includes that of their potentials, and spectra wouldn't show it as it stands. Members can differ in their site and coverage, and their own records have the known errors."], "members": [{"member": "bare Ru(0001)", "note": "3d5/2 of surface Ru bonded to 9 Ru, and to Br of the species", "r²SCAN": -0.33, "RPBE": -0.31, "PBEsol": -0.29}, {"member": "Ru(0001), with a quarter layer of O in hcp hollows (2×2)", "note": "3d5/2 of surface Ru bonded to O and 9 Ru, and to Br of the species", "r²SCAN": 0.21, "RPBE": 0.19, "PBEsol": 0.2}], "agreement": {"margin": 0.1, "all methods": {"on_each_member's_sign": {"agree": 2, "disagree": 0}, "on_each_pair's_order": {"agree": 1, "disagree": 0}}, "RPBE against r²SCAN": {"on_each_member's_sign": {"agree": 2, "disagree": 0}, "on_each_pair's_order": {"agree": 1, "disagree": 0}, "mean_difference": 0.0, "mean_absolute_difference_as_percent_of_the_mean_size": 7.4, "mean_absolute_difference_in_changes_between_members_as_percent_of_their_mean_size": 7.4}, "PBEsol against r²SCAN": {"on_each_member's_sign": {"agree": 2, "disagree": 0}, "on_each_pair's_order": {"agree": 1, "disagree": 0}, "mean_difference": 0.015, "mean_absolute_difference_as_percent_of_the_mean_size": 9.3, "mean_absolute_difference_in_changes_between_members_as_percent_of_their_mean_size": 9.3}}}]}